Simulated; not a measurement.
{"formula": "MgMnCr4Se8", "space_group": "F-43m", "property": "phonon spectrum", "method": {"name": "harmonic phonons by finite displacements in r²SCAN", "program": "The DFT code for the forces and phonopy 4.13 for the interpolation, with our own scripts for the force constants and sums", "known_error": "In our tests of r²SCAN on magnetic insulators, mostly with a U, the highest optical frequency at Γ, without any longitudinal shift, was typically 1% from the measured one and at worst 35% (17 crystals), and the entropy, which lacks the spins' part, up to 22% too low (4)."}, "notes": ["The force constants are from frozen waves at 3 distinct wavevectors, on a superlattice that is at least 15 Å across.", "The LO–TO splitting is from Born charges and ε∞ found by perturbation theory with PBEsol+U, on the crystal as relaxed in PBEsol+U, with a U of 2.8 eV on Cr and 3.9 eV on Mn, so the longitudinal modes and the highest frequency are less sure than the rest.", "The optical frequencies at Γ are without the shift of the longitudinal modes.", "The sums over the modes are given whether or not the crystal survives to each temperature, and leave out anharmonicity, thermal expansion and the spins' part.", "An instability between the calculated wavevectors could be missed, as could a weak one to a uniform strain.", "The Debye temperature is that of a Debye spectrum with the same mean frequency, and can lie far from the usual one, which rests on the sound waves.", "The dispersion's lines are in the reciprocal axes of the conventional cell, and run from Γ up to the wave that doubles the primitive cell. A point with * is interpolated, which is least sure for the lowest branches, and can make a real mode imaginary. At ζ = 0 the longitudinal modes have their shift for that direction.", "The remaining notes are on the crystal's structure and ground state.", "r²SCAN can choose the wrong magnetic order, or give one to a crystal that really has none."], "caution": "The crystal's structure or ground state is in some doubt; see the notes after the results.", "values": {"has_imaginary_modes": false, "highest_frequency_cm-1": 307, "optical_frequencies_at_gamma_cm-1": [91, 91, 91, 104, 104, 104, 122, 122, 122, 137, 137, 137, 145, 145, 146, 146, 171, 171, 171, 203, 220, 220, 220, 222, 232, 232, 239, 239, 239, 254, 254, 254, 282, 282, 282, 289, 295, 295, 295], "highest_longitudinal_frequency_at_gamma_cm-1": 304, "frequencies_at_zone_boundary_cm-1": {"L": [48, 48, 76, 76, 82, 108, 109, 109, 117, 122, 122, 126, 140, 140, 147, 149, 149, 151, 155, 155, 165, 165, 183, 198, 219, 219, 233, 235, 235, 235, 245, 245, 251, 251, 264, 264, 272, 276, 288, 293, 293, 307], "X": [67, 67, 73, 73, 107, 109, 110, 110, 115, 117, 123, 123, 131, 147, 148, 148, 149, 153, 153, 158, 163, 163, 183, 187, 218, 218, 233, 234, 238, 240, 240, 252, 256, 256, 258, 265, 265, 272, 273, 292, 292, 305]}, "dispersion_cm-1": {"(ζ, 0, 0)": {"ζ = 0": [0, 0, 0, 91, 91, 91, 104, 104, 104, 122, 122, 122, 137, 137, 137, 145, 145, 146, 146, 171, 171, 171, 203, 220, 220, 221, 222, 232, 232, 239, 239, 239, 254, 254, 263, 282, 282, 282, 289, 295, 295, 304], "ζ = 1/2*": [41, 41, 66, 85, 85, 100, 107, 107, 108, 122, 123, 123, 130, 145, 145, 147, 147, 148, 155, 163, 166, 166, 192, 202, 220, 220, 231, 233, 236, 237, 239, 239, 255, 255, 266, 275, 275, 277, 282, 294, 294, 305], "ζ = 1": [67, 67, 73, 73, 107, 109, 110, 110, 115, 117, 123, 123, 131, 147, 148, 148, 149, 153, 153, 158, 163, 163, 183, 187, 218, 218, 233, 234, 238, 240, 240, 252, 256, 256, 258, 265, 265, 272, 273, 292, 292, 305]}, "(ζ, ζ, 0)": {"ζ = 0": [0, 0, 0, 91, 91, 91, 104, 104, 104, 122, 122, 122, 137, 137, 137, 145, 145, 146, 146, 171, 171, 171, 203, 220, 220, 221, 222, 232, 232, 239, 239, 239, 254, 254, 263, 282, 282, 282, 289, 295, 295, 304], "ζ = 1/2*": [45, 59, 77, 81, 89, 98, 103, 106, 116, 118, 119, 137, 139, 143, 146, 149, 149, 151, 153, 155, 162, 166, 186, 196, 219, 220, 233, 233, 235, 235, 243, 246, 250, 256, 263, 268, 271, 278, 281, 293, 295, 304], "ζ = 1": [67, 67, 73, 73, 107, 109, 110, 110, 115, 117, 123, 123, 131, 147, 148, 148, 149, 153, 153, 158, 163, 163, 183, 187, 218, 218, 233, 234, 238, 240, 240, 252, 256, 256, 258, 265, 265, 272, 273, 292, 292, 305]}, "(ζ, ζ, ζ)": {"ζ = 0": [0, 0, 0, 91, 91, 91, 104, 104, 104, 122, 122, 122, 137, 137, 137, 145, 145, 146, 146, 171, 171, 171, 203, 220, 220, 221, 222, 232, 232, 239, 239, 239, 254, 254, 263, 282, 282, 282, 289, 295, 295, 304], "ζ = 1/4*": [30, 30, 66, 87, 87, 87, 106, 106, 111, 119, 119, 128, 138, 138, 142, 147, 147, 151, 151, 162, 168, 168, 194, 206, 220, 220, 233, 233, 233, 236, 240, 240, 253, 253, 267, 274, 274, 281, 287, 294, 294, 305], "ζ = 1/2": [48, 48, 76, 76, 82, 108, 109, 109, 117, 122, 122, 126, 140, 140, 147, 149, 149, 151, 155, 155, 165, 165, 183, 198, 219, 219, 233, 235, 235, 235, 245, 245, 251, 251, 264, 264, 272, 276, 288, 293, 293, 307]}}, "density_of_states": {"bin_width_cm-1": 20, "percent_of_modes": [0, 1, 3, 5, 5, 9, 8, 17, 5, 4, 4, 11, 10, 10, 7, 2]}, "mean_frequency_cm-1": 182, "mean_frequency_by_element_cm-1": {"Mg": 253, "Mn": 165, "Cr": 224, "Se": 155}, "debye_temperature_of_the_mean_frequency_K": 350, "widest_gap_cm-1": 11, "branch_groups": [{"branches": 22, "range_cm-1": [0, 171], "kinetic_energy_percent": {"Se": 79, "Cr": 10}}, {"branches": 19, "range_cm-1": [182, 295], "kinetic_energy_percent": {"Cr": 50, "Se": 33}}, {"branches": 1, "range_cm-1": [304, 307], "kinetic_energy_percent": {"Mg": 62, "Se": 24, "Cr": 14}}], "zero_point_energy_meV_per_atom": 33.9, "vibrational_free_energy_meV_per_atom": {"50 K": 34, "100 K": 30, "200 K": 13, "298 K": -14, "600 K": -142, "1000 K": -370}, "vibrational_entropy_J_per_K_mol_atoms": {"50 K": 2.7, "100 K": 9.8, "200 K": 22.5, "298 K": 31.4, "600 K": 48.2, "1000 K": 60.8}, "isochoric_heat_capacity_J_per_K_mol_atoms": {"50 K": 6.0, "100 K": 14.6, "200 K": 21.3, "298 K": 23.2, "600 K": 24.5, "1000 K": 24.8}, "isochoric_specific_heat_at_298_K_J_per_g_K": 0.353, "mean_on_site_force_constant_N_per_m": {"Mg": 99, "Mn": 100, "Cr": 167, "Se": 129}, "rms_displacement_along_one_axis_at_298_K_Å": {"Mg": 0.099, "Mn": 0.097, "Cr": 0.084, "Se": 0.088}, "rms_displacement_along_one_axis_at_0_K_Å": {"Mg": 0.057, "Mn": 0.047, "Cr": 0.042, "Se": 0.041}}, "structure": {"cell": {"a": 10.688}, "sites": [["Mg", "4a", 0, 0, 0], ["Mn", "4c", 0.25, 0.25, 0.25], ["Cr", "16e", 0.6253, 0.6253, 0.6253], ["Se", "16e", 0.3859, 0.3859, 0.3859], ["Se", "16e", 0.8628, 0.8628, 0.8628]], "relaxed_in": "r²SCAN", "starting_structure": "a guess, made by putting other elements into another crystal's structure, and relaxing or resizing it with learned potentials"}, "ground_state": {"method": "r²SCAN", "program": "dft", "energy_above_hull_meV_per_atom": 0, "magnetic_order": "ferromagnetic"}, "notes_on_the_results": {"notes": ["The zone's boundary is listed only where a wave doubles the cell. The softest mode there has 72% of its kinetic energy on Se and 23% on Cr, and moves the atoms mostly across the wavevector.", "The forces are those of its calculated ferromagnetic order at 0 K.", "The remaining notes are on the crystal's structure and ground state.", "The gap depends on the magnetic order: on the k-points of the final runs in r²SCAN, an order with opposed spins at +14.4 meV per Mn or Cr atom has a gap about 0.4 eV wider than the given order's.", "Without a U, the gap in r²SCAN of a compound with moments on an open d shell can be several times too narrow."]}, "run_times": {"this_property": ["r²SCAN single point (14 atoms, 6×6×6 k-mesh, spin-polarised): 62 s on 4 vCPUs (AMD EPYC).", "r²SCAN single point, 24 runs (spin-polarised): from 58 s (14 atoms, 6×6×6 k-mesh) to 2.9 min (28 atoms, 108 k-points) on 16 vCPUs (AMD EPYC), summing to 53 min.", "PBEsol+U single point, 9 runs (14 atoms, spin-polarised): from 7 s (16 k-points, light settings) to 20 s (128 k-points) on 4 vCPUs (AMD EPYC), summing to 2.0 min.", "PBEsol+U relaxation (14 atoms, 4×4×4 k-mesh, spin-polarised, 5 steps): 26 s on 4 vCPUs (AMD EPYC).", "PBEsol+U search for the lowest filling of the orbitals (14 atoms, 2×2×2 k-mesh, spin-polarised, light settings): 12 s on 4 vCPUs (AMD EPYC).", "PBEsol+U single point with band energies, 3 runs (14 atoms, 5×5×5 k-mesh, spin-polarised): from 26 s (bands at 6 k-points) to 45 s (bands at 33 k-points) on 4 vCPUs (AMD EPYC), summing to 1.7 min.", "PBEsol+U DFPT permittivity and Born charges with their ground state (14 atoms, 4×4×4 k-mesh, further k-points of its own for the field's response, spin-polarised): 42 s on 16 vCPUs (AMD EPYC).", "phonopy, phonon spectrum and thermal properties from given force constants (14 atoms): 3 s on 4 vCPUs (Intel Xeon).", "phonopy, phonon density of states from given force constants (14 atoms): 2 s on 4 vCPUs (Intel Xeon).", "phonopy, phonon dispersion from given force constants (14 atoms): 1 s on 4 vCPUs (Intel Xeon).", "Together these used 15 vCPU-hours."]}}